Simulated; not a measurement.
{"formula": "CuAlTe1.792Se0.208", "space_group": "I-42d", "property": "random alloy", "of": {"alloy": "CuAl(Te1-xSex)2", "x": 0.104}, "method": {"name": "r²SCAN+rVV10 on a special quasirandom cell of 96 atoms, at 0 K and without the entropy of mixing; the gap is HSE06's without spin–orbit coupling, self-consistent on one k-point, plus what a dense mesh adds in the end members, and with degenerate band edges averaged", "program": "The DFT code, and icet 4.0 for the arrangement", "known_error": "In our tests on 14 alloys of tetrahedral semiconductors, the gap (with spin–orbit coupling, where that was calculated) was on average 0.2 eV narrower than the measured one (mostly at low temperature); outside the nitrides the bowing was on average 0.1 eV off, and usually too small; and six alloys' interaction parameters lay on average 0.03 eV from those fitted to phase diagrams, usually above."}, "notes": ["A point with no name holds a band edge of an end member, and in the alloy may lie on a valley's slope.", "The distances are means over each shared site's 4 nearest atoms.", "The formation energy is relative to fcc Cu, fcc Al, trigonal Te and trigonal Se.", "Coordinates of k are in the reciprocal axes of the conventional cell."], "structure": {"cell": {"a": 5.969, "c": 11.857}, "sites": [["Cu", "4a", 0, 0, 0], ["Al", "4b", 0, 0, 0.5], [{"Te": 0.896, "Se": 0.104}, "8d", 0.242, 0.25, 0.125]], "relaxed_in": "r²SCAN+rVV10", "starting_structure": "one between the relaxed CuAlTe2 and CuAlSe2, both begun in the structure of CuAlTe2, which is a calculated one from the Materials Project"}, "values": {"band_gap_eV": 2.13, "band_gap_with_spin_orbit_eV": 2.0, "gap_type": "direct", "valence_top_at": "Γ", "conduction_bottom_at": "Γ", "gaps_to_the_conduction_edge_at_other_points_eV": {"near k = (0.06, 0, 1)": 2.31, "zone-boundary point k = (0.5, 0.5, 0)": 2.38}, "bowing_at_this_x_eV": 1.51, "end_members_gaps_in_this_structure_eV": {"CuAlTe2": 2.27, "CuAlSe2": 2.33}, "mixing_energy_meV_per_atom": 7.4, "interaction_parameter_eV_per_shared_site": 0.159, "formation_energy_eV_per_atom": -0.426, "density_g_per_cm3": 5.28, "volume_Å3_per_atom": 26.4, "volume_above_vegards_law_percent": 0.0, "mean_nearest_neighbour_distances_Å": {"Cu–Te": 2.57, "Cu–Se": 2.44, "Al–Te": 2.63, "Al–Se": 2.44}}, "ground_state": {"method": "r²SCAN+rVV10", "program": "dft", "energy_above_hull_meV_per_atom": 7}, "notes_on_the_results": {"notes": ["The gap with spin–orbit coupling is HSE06's, less the 0.13 eV that the coupling takes from r²SCAN+rVV10's gap in this cell.", "The structure is the supercell's average, in CuAlTe2's symmetry, and the atoms lie up to 0.20 Å from its sites. A learned potential took the relaxation's first steps, and DFT finished it."]}, "run_times": {"this_property": ["r²SCAN+rVV10 single point, 7 runs (8 atoms): from 4 s (32 k-points) to 15 s (245 k-points) on 4 vCPUs (AMD EPYC), summing to 71 s.", "r²SCAN+rVV10 relaxation, 2 runs (8 atoms, 75 k-points, 5 steps): 21 s each on 4 vCPUs (AMD EPYC).", "r²SCAN+rVV10 relaxation (96 atoms, 2×2×2 k-mesh, 4 steps): 2.8 min on 16 vCPUs (AMD EPYC).", "r²SCAN+rVV10 single point with band energies, 6 runs (8 atoms): from 8 s (75 k-points, bands at 30 k-points) to 17 s (75 k-points, bands at 38 k-points) on 4 vCPUs (AMD EPYC), summing to 61 s.", "r²SCAN+rVV10 single point with band energies (96 atoms, 1 k-point, bands at 7 k-points): 85 s on 16 vCPUs (AMD EPYC).", "r²SCAN+rVV10+SOC single point with band energies, 3 runs (8 atoms): from 21 s (12 k-points, bands at 3 k-points) to 31 s (32 k-points, bands at 9 k-points) on 4 vCPUs (AMD EPYC), summing to 74 s.", "r²SCAN+rVV10+SOC single point with band energies, 2 runs: 13 s (8 atoms, 32 k-points, with a search for the band edges over many further k-points) and 2.2 min (96 atoms, 1 k-point, bands at 1 k-point) on 16 vCPUs.", "The learned potential PET-MAD, first guess at the structure, which DFT may not use (8 atoms): 10 s on 4 vCPUs (Intel Xeon).", "The learned potential PET-MAD, relaxations of the shaken end members, with the choice of their supercell (96 atoms): 40 s on 4 vCPUs (Intel Xeon).", "HSE06 single point with band energies, 4 runs (8 atoms, bands at 3 k-points): from 25 s (12 k-points) to 43 s (75 k-points) on 16 vCPUs (AMD EPYC), summing to 2.4 min.", "icet and the learned potential PET-MAD, search for a special quasirandom structure, and its relaxation to start DFT from (96 atoms): 28 s on 4 vCPUs (Intel Xeon).", "HSE06 single point with unfolded bands (96 atoms, 1 k-point, bands at 3 k-points): 36 min on 32 vCPUs (AMD EPYC).", "Together these used 22 vCPU-hours.", "Of these, the runs added for a random alloy's supercell (methods run: r²SCAN+rVV10, a learned potential, HSE06, r²SCAN+rVV10+SOC) used 22 vCPU-hours.", "A calculation may also rest on runs that weren't added for it.", "Its runs, timed or not, include those on its pure end members."]}}